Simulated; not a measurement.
{"series": "Ions by the loss of OMe from Si(OMe)X3, in the gas", "what_changes": "the ligand X", "about": "These values are gathered from the members' own records, and the series may have further members that aren't given here. A pair of members is compared in the methods that have both. The methods disagree on it if two put it in opposite orders, each by more than any stated margin, and it's otherwise too close to tell if one is within that margin. Signs are counted likewise. A percentage is null where the mean size is within the margin. Agreement between methods doesn't show that they're right.", "quantities": [{"quantity": "the threshold at 0 K of dissociative attachment, with the electron on what is lost, in eV", "methods_and_checks": ["A threshold is the least energy that an electron has to bring for the parts at rest, with no barrier or resonance calculated, and a negative one means that the step gives out energy. Single points in PySCF, in a triple-zeta basis with diffuse functions (quadruple zeta for CCSD(T)), on ωB97X-D3(BJ) structures, with a shared spin–orbit shift and, unless the value is vertical, zero-point energy. A member may never have been made. Each ion has the lowest form that any start reached. Other isomers weren't searched for, and may lie lower. Thresholds of attachment aren't checked against measurements."], "members": [{"member": "e⁻ + SiH3(OMe) → SiH3 + OCH3⁻ (X = H)", "ωB97M-V": 3.22, "PBE0-D3(BJ)": 3.02, "r²SCAN-D4": 2.95, "B2GP-PLYP-D3(BJ)": 3.19, "CCSD(T)": 3.19}, {"member": "e⁻ + SiMe3(OMe) → SiMe3 + OCH3⁻ (X = Me)", "ωB97M-V": 3.61, "PBE0-D3(BJ)": 3.36, "r²SCAN-D4": 3.31, "B2GP-PLYP-D3(BJ)": 3.53, "CCSD(T)": 3.57}, {"member": "e⁻ + SiF3(OMe) → SiF3 + OCH3⁻ (X = F)", "ωB97M-V": 3.93, "PBE0-D3(BJ)": 3.71, "r²SCAN-D4": 3.66, "B2GP-PLYP-D3(BJ)": 3.87, "CCSD(T)": 3.94}, {"member": "e⁻ + SiCl3(OMe) → SiCl3 + OCH3⁻ (X = Cl)", "ωB97M-V": 3.57, "PBE0-D3(BJ)": 3.33, "r²SCAN-D4": 3.27, "B2GP-PLYP-D3(BJ)": 3.51, "CCSD(T)": 3.59}, {"member": "e⁻ + Si(NMe2)3(OMe) → Si(NMe2)3 + OCH3⁻ (X = NMe2, dimethylamido)", "ωB97M-V": 3.77, "PBE0-D3(BJ)": 3.49, "r²SCAN-D4": 3.41, "B2GP-PLYP-D3(BJ)": 3.68}, {"member": "e⁻ + Si(OH)3(OMe) → Si(OH)3 + OCH3⁻ (X = OH, hydroxo)", "ωB97M-V": 3.86, "PBE0-D3(BJ)": 3.62, "r²SCAN-D4": 3.55, "B2GP-PLYP-D3(BJ)": 3.8, "CCSD(T)": 3.86}], "agreement": {"margin": 0.05, "all methods": {"on_each_member's_sign": {"agree": 6, "disagree": 0}, "on_each_pair's_order": {"agree": 14, "disagree": 0, "too_close_to_tell": 1}}, "PBE0-D3(BJ) against ωB97M-V": {"on_each_member's_sign": {"agree": 6, "disagree": 0}, "on_each_pair's_order": {"agree": 14, "disagree": 0, "too_close_to_tell": 1}, "mean_difference": -0.238, "mean_absolute_difference_as_percent_of_the_mean_size": 6.5, "mean_absolute_difference_in_changes_between_members_as_percent_of_their_mean_size": 10.7}, "r²SCAN-D4 against ωB97M-V": {"on_each_member's_sign": {"agree": 6, "disagree": 0}, "on_each_pair's_order": {"agree": 14, "disagree": 0, "too_close_to_tell": 1}, "mean_difference": -0.302, "mean_absolute_difference_as_percent_of_the_mean_size": 8.2, "mean_absolute_difference_in_changes_between_members_as_percent_of_their_mean_size": 12.4}, "B2GP-PLYP-D3(BJ) against ωB97M-V": {"on_each_member's_sign": {"agree": 6, "disagree": 0}, "on_each_pair's_order": {"agree": 14, "disagree": 0, "too_close_to_tell": 1}, "mean_difference": -0.0633, "mean_absolute_difference_as_percent_of_the_mean_size": 1.7, "mean_absolute_difference_in_changes_between_members_as_percent_of_their_mean_size": 7.9}, "CCSD(T) against ωB97M-V": {"on_each_member's_sign": {"agree": 5, "disagree": 0}, "on_each_pair's_order": {"agree": 9, "disagree": 0, "too_close_to_tell": 1}, "mean_difference": -0.008, "mean_absolute_difference_as_percent_of_the_mean_size": 0.5, "mean_absolute_difference_in_changes_between_members_as_percent_of_their_mean_size": 9.4}}}, {"quantity": "the threshold at 0 K of dissociative ionisation, in eV", "methods_and_checks": ["A threshold is the least energy that an electron has to bring for the parts at rest, with no barrier or resonance calculated, and a negative one means that the step gives out energy. Single points in PySCF, in a triple-zeta basis with diffuse functions (quadruple zeta for CCSD(T)), on ωB97X-D3(BJ) structures, with a shared spin–orbit shift and, unless the value is vertical, zero-point energy. A member may never have been made. Each ion has the lowest form that any start reached. Other isomers weren't searched for, and may lie lower. The check that follows covers only the members that are marked as within it. On 16 measured thresholds of dissociative ionisation (of halomethanes, three hydrides and three carbonyls), ωB97M-V is off by a mean of 0.25 eV (2.1%), which passes the limit of 3% that was set beforehand, as do its trends."], "members": [{"member": "e⁻ + SiH3(OMe) → SiH3⁺ + OCH3 + 2 e⁻ (X = H)", "ωB97M-V": 12.66, "PBE0-D3(BJ)": 12.62, "r²SCAN-D4": 12.68, "B2GP-PLYP-D3(BJ)": 12.71, "CCSD(T)": 12.83}, {"member": "e⁻ + SiMe3(OMe) → SiMe3⁺ + OCH3 + 2 e⁻ (X = Me)", "ωB97M-V": 11.12, "PBE0-D3(BJ)": 10.97, "r²SCAN-D4": 10.99, "B2GP-PLYP-D3(BJ)": 11.19, "CCSD(T)": 11.36}, {"member": "e⁻ + SiF3(OMe) → SiF3⁺ + OCH3 + 2 e⁻ (X = F)", "ωB97M-V": 14.39, "PBE0-D3(BJ)": 14.32, "r²SCAN-D4": 14.29, "B2GP-PLYP-D3(BJ)": 14.48, "CCSD(T)": 14.56}, {"member": "e⁻ + SiCl3(OMe) → SiCl3⁺ + OCH3 + 2 e⁻ (X = Cl)", "ωB97M-V": 12.78, "PBE0-D3(BJ)": 12.66, "r²SCAN-D4": 12.64, "B2GP-PLYP-D3(BJ)": 12.85, "CCSD(T)": 12.96}, {"member": "e⁻ + Si(NMe2)3(OMe) → Si(NMe2)3⁺ + OCH3 + 2 e⁻ (X = NMe2, dimethylamido)", "ωB97M-V": 10.01, "PBE0-D3(BJ)": 9.85, "r²SCAN-D4": 9.81, "B2GP-PLYP-D3(BJ)": 9.98}, {"member": "e⁻ + Si(OH)3(OMe) → Si(OH)3⁺ + OCH3 + 2 e⁻ (X = OH, hydroxo)", "ωB97M-V": 11.92, "PBE0-D3(BJ)": 11.81, "r²SCAN-D4": 11.79, "B2GP-PLYP-D3(BJ)": 11.98, "CCSD(T)": 12.11}], "agreement": {"margin": 0.05, "all methods": {"on_each_member's_sign": {"agree": 6, "disagree": 0}, "on_each_pair's_order": {"agree": 14, "disagree": 0, "too_close_to_tell": 1}}, "PBE0-D3(BJ) against ωB97M-V": {"on_each_member's_sign": {"agree": 6, "disagree": 0}, "on_each_pair's_order": {"agree": 14, "disagree": 0, "too_close_to_tell": 1}, "mean_difference": -0.108, "mean_absolute_difference_as_percent_of_the_mean_size": 0.9, "mean_absolute_difference_in_changes_between_members_as_percent_of_their_mean_size": 3.1}, "r²SCAN-D4 against ωB97M-V": {"on_each_member's_sign": {"agree": 6, "disagree": 0}, "on_each_pair's_order": {"agree": 14, "disagree": 0, "too_close_to_tell": 1}, "mean_difference": -0.113, "mean_absolute_difference_as_percent_of_the_mean_size": 1.0, "mean_absolute_difference_in_changes_between_members_as_percent_of_their_mean_size": 4.4}, "B2GP-PLYP-D3(BJ) against ωB97M-V": {"on_each_member's_sign": {"agree": 6, "disagree": 0}, "on_each_pair's_order": {"agree": 15, "disagree": 0}, "mean_difference": 0.0517, "mean_absolute_difference_as_percent_of_the_mean_size": 0.5, "mean_absolute_difference_in_changes_between_members_as_percent_of_their_mean_size": 2.4}, "CCSD(T) against ωB97M-V": {"on_each_member's_sign": {"agree": 5, "disagree": 0}, "on_each_pair's_order": {"agree": 10, "disagree": 0}, "mean_difference": 0.19, "mean_absolute_difference_as_percent_of_the_mean_size": 1.5, "mean_absolute_difference_in_changes_between_members_as_percent_of_their_mean_size": 2.2}}}, {"quantity": "the threshold at 0 K of dissociative attachment, with the electron on what remains, in eV", "methods_and_checks": ["A threshold is the least energy that an electron has to bring for the parts at rest, with no barrier or resonance calculated, and a negative one means that the step gives out energy. Single points in PySCF, in a triple-zeta basis with diffuse functions (quadruple zeta for CCSD(T)), on ωB97X-D3(BJ) structures, with a shared spin–orbit shift and, unless the value is vertical, zero-point energy. A member may never have been made. Each ion has the lowest form that any start reached. Other isomers weren't searched for, and may lie lower. Thresholds of attachment aren't checked against measurements."], "members": [{"member": "e⁻ + SiH3(OMe) → SiH3⁻ + OCH3 (X = H)", "ωB97M-V": 3.24, "PBE0-D3(BJ)": 3.08, "r²SCAN-D4": 3.07, "B2GP-PLYP-D3(BJ)": 3.45, "CCSD(T)": 3.36}, {"member": "e⁻ + SiMe3(OMe) → SiMe3⁻ + OCH3 (X = Me)", "ωB97M-V": 4.15, "PBE0-D3(BJ)": 4.02, "r²SCAN-D4": 4.02, "B2GP-PLYP-D3(BJ)": 4.25, "CCSD(T)": 4.19}, {"member": "e⁻ + SiF3(OMe) → SiF3⁻ + OCH3 (X = F)", "ωB97M-V": 2.84, "PBE0-D3(BJ)": 2.79, "r²SCAN-D4": 2.88, "B2GP-PLYP-D3(BJ)": 3.07, "CCSD(T)": 3.1}, {"member": "e⁻ + SiCl3(OMe) → SiCl3⁻ + OCH3 (X = Cl)", "ωB97M-V": 2.0, "PBE0-D3(BJ)": 1.91, "r²SCAN-D4": 1.97, "B2GP-PLYP-D3(BJ)": 2.17, "CCSD(T)": 2.21}, {"member": "e⁻ + Si(NMe2)3(OMe) → Si(NMe2)3⁻ + OCH3 (X = NMe2, dimethylamido)", "ωB97M-V": 4.11, "PBE0-D3(BJ)": 3.97, "r²SCAN-D4": 3.93, "B2GP-PLYP-D3(BJ)": 4.25}, {"member": "e⁻ + Si(OH)3(OMe) → Si(OH)3⁻ + OCH3 (X = OH, hydroxo)", "ωB97M-V": 3.88, "PBE0-D3(BJ)": 3.8, "r²SCAN-D4": 3.84, "B2GP-PLYP-D3(BJ)": 4.05, "CCSD(T)": 4.05}], "agreement": {"margin": 0.05, "all methods": {"on_each_member's_sign": {"agree": 6, "disagree": 0}, "on_each_pair's_order": {"agree": 14, "disagree": 0, "too_close_to_tell": 1}}, "PBE0-D3(BJ) against ωB97M-V": {"on_each_member's_sign": {"agree": 6, "disagree": 0}, "on_each_pair's_order": {"agree": 14, "disagree": 0, "too_close_to_tell": 1}, "mean_difference": -0.108, "mean_absolute_difference_as_percent_of_the_mean_size": 3.2, "mean_absolute_difference_in_changes_between_members_as_percent_of_their_mean_size": 5.1}, "r²SCAN-D4 against ωB97M-V": {"on_each_member's_sign": {"agree": 6, "disagree": 0}, "on_each_pair's_order": {"agree": 14, "disagree": 0, "too_close_to_tell": 1}, "mean_difference": -0.085, "mean_absolute_difference_as_percent_of_the_mean_size": 2.9, "mean_absolute_difference_in_changes_between_members_as_percent_of_their_mean_size": 10.6}, "B2GP-PLYP-D3(BJ) against ωB97M-V": {"on_each_member's_sign": {"agree": 6, "disagree": 0}, "on_each_pair's_order": {"agree": 14, "disagree": 0, "too_close_to_tell": 1}, "mean_difference": 0.17, "mean_absolute_difference_as_percent_of_the_mean_size": 5.0, "mean_absolute_difference_in_changes_between_members_as_percent_of_their_mean_size": 5.7}, "CCSD(T) against ωB97M-V": {"on_each_member's_sign": {"agree": 5, "disagree": 0}, "on_each_pair's_order": {"agree": 10, "disagree": 0}, "mean_difference": 0.16, "mean_absolute_difference_as_percent_of_the_mean_size": 5.0, "mean_absolute_difference_in_changes_between_members_as_percent_of_their_mean_size": 9.9}}}]}